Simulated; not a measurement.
{"formula": "ZnS", "space_group": "R3m", "property": "Pockels effect", "method": {"name": "r²SCAN perturbation theory for χ⁽²⁾, the Raman tensors, the Born charges and the vibrations at Γ, in a clamped cell at 0 K and at low optical frequency", "program": "The DFT code, with our own scripts for combining those by Veithen, Gonze and Ghosez's formula", "known_error": "In our tests on ten bulk crystals with gaps over 1.5 eV in r²SCAN, a main entry was typically 16% from the measured one and 0.6 to 1.3 times it, but three or four times off against films of AlN and GaN, and other entries were rougher."}, "notes": ["r is in Voigt's notation, with x along a and z along c. Symmetry gives the entries that aren't listed, and all change sign in the inverted crystal.", "Each largest value is over all polarisations of the light and directions of the field. The field's sense, which isn't given, is the one that makes r positive, and its parts' signs follow that.", "A field E changes the refractive index n by −n³rE/2.", "The remaining notes are on the crystal's structure and ground state.", "The gap in r²SCAN is typically 20 to 30% too narrow, by our tests."], "caution": "Some of these results are doubtful; see the notes after them.", "values": {"largest_r_pm_per_V": 1.98, "largest_n3r_pm_per_V": 25.3, "largest_n3r_over_the_permittivity_along_the_field_pm_per_V": 2.9, "of_the_largest_r": {"light_polarised": "along c", "field": "along c", "electrons_part_pm_per_V": 1.52, "ions_part_pm_per_V": 0.46, "clamped_permittivity_along_the_field": 8.7, "vibrations_that_give_most": [{"frequency_cm-1": 272, "part_pm_per_V": 0.46, "kinetic_energy": "67% on S and 33% on Zn"}]}, "r_pm_per_V": {"r33": -1.98, "r13": 0.93, "r51": 0.91, "r22": -0.29}, "electrons_parts_pm_per_V": {"r33": -1.52, "r13": 0.64, "r51": 0.63, "r22": -0.22}, "ions_parts_pm_per_V": {"r33": -0.46, "r13": 0.29, "r51": 0.28, "r22": -0.07}, "refractive_indices_for_light_polarised": {"across c": 2.317, "along c": 2.336}}, "measured": ["Measured on ZnS (hexagonal, P63mc): refractive index 2.35 (at 633 nm, in the basal plane).", "Measured on ZnS (wurtzite, P63mc): refractive index 2.378 (at 589.3 nm, along c, 293 K).", "Measured on ZnS (wurtzite, P63mc): refractive index 2.36 (at 589 nm, in the basal plane).", "Measured on ZnS (wurtzite, P63mc): refractive index 2.301 (at 1000 nm, along c).", "Measured on ZnS (wurtzite, P63mc): refractive index 2.356 (at 589.3 nm, in the basal plane, 293 K).", "Measured on ZnS (P63mc): refractive index 2.356 (single crystal, at 633 nm, along c, uniaxial crystal)."], "structure": {"cell": {"a": 3.807, "c": 46.802}, "sites": [["Zn", "3a", 0, 0, 0], ["Zn", "3a", 0, 0, 0.1334], ["Zn", "3a", 0, 0, 0.2667], ["Zn", "3a", 0, 0, 0.4001], ["Zn", "3a", 0, 0, 0.5335], ["S", "3a", 0, 0, 0.0499], ["S", "3a", 0, 0, 0.1833], ["S", "3a", 0, 0, 0.3166], ["S", "3a", 0, 0, 0.45], ["S", "3a", 0, 0, 0.5834]], "relaxed_in": "r²SCAN", "starting_structure": "a measured one from the Crystallography Open Database"}, "ground_state": {"method": "r²SCAN", "program": "dft", "energy_above_hull_meV_per_atom": 0, "magnetic_order": "none"}, "notes_on_the_results": {"notes": ["The electrons' response keeps r²SCAN's own gap, which is about 2.8 eV on its k-mesh, though a mesh can miss the band edges. The cell is clamped, as above its acoustic resonances, so the part that a piezoelectric strain adds is left out.", "The product n³r is largest for about the same light and field as r.", "The ratio of n³r to the clamped permittivity along the field is largest for about the same light and field as r.", "The k-points, the basis and the real-space grids leave an error of up to about 25% of the largest entry of χ⁽²⁾ or of the Raman tensors. That is the program's own bound, whose part from the k-points was 2 to 25 times the true error in our tests."]}, "run_times": {"this_property": ["r²SCAN DFPT Raman tensors and χ⁽²⁾ with their ground state, 2 runs (10 atoms): 8.5 min (128 k-points, 128-point k-mesh for the field's response in a reduced basis) and 37 min (64 k-points, 320-point k-mesh for the field's response in a reduced basis) on 16 vCPUs.", "r²SCAN DFPT Γ-point phonons, permittivity and Born charges with their ground state (10 atoms, 100 k-points, 240-point k-mesh for the field's response in a reduced basis): 8.2 min on 16 vCPUs (Intel Xeon).", "Together these used 14 vCPU-hours."]}}